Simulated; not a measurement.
{"what": "Modifying a surface, as before an etch: added HBr, on bare Si(111), with adatoms and rest atoms (2×2)", "coverage": "6 HBr molecules in the cell, which is 3.9 per nm², or 1/2 for each (1×1) cell of the unreconstructed face", "series": "The coverage changes, through 1, 3, 6, 9 and 12 in the cell.", "method": "Plane-wave PAW DFT in our DFT code, with a smooth cutoff centred on 570 eV, a Γ-centred 3×3 mesh, a dipole correction, and Gaussian smearing of 0.02 eV, extrapolated to zero. Slabs and gases were relaxed in r²SCAN+rVV10. RPBE, rev-vdW-DF2 and HSE06 are single points on the r²SCAN+rVV10 structures and lattice, and of those only rev-vdW-DF2 has dispersion. The cell keeps the untreated lattice, so a modified layer can be strained. Energies have no zero-point, thermal or spin–orbit terms, and none is a barrier. Each slab's energy had a search for lower electronic states, spin-polarised ones included (a lighter one in HSE06). Each gas is the lowest of a few shapes, in each functional's own lowest spin, which needn't be the measured ground state.", "starting_surface": "H₁₂Si₇₅, over 153.5 Å². The slab was cut from the bulk crystal, with 3 bilayers, adatoms on T4 sites and an H-capped back. The lowest bilayer and its H are held. The (2×2) pattern is a model of the real face's larger 7×7 reconstruction.", "search": "Basin hopping with short anneals, on the learned potentials PET-MAD-XS and PET-MAD-S (1.6), which have no spin, tried 11,270 structures, with the added atoms on the surface, in its bonds and beneath it. From the lowest, 400 more were tried on another learned potential. The lowest structures at a neighbouring coverage (after a further search) and with other added elements were also tried here, first on a learned potential. The surface's own atoms could move, but none was added or lost. A structure didn't count if a molecule had come off (but for a hydride that hydrogen bonds hold), if two like added atoms had bonded, if one lay among the held atoms, or if it stood over 6 Å above the starting top. DFT calculated 20 of them and relaxed 18, with PET-MAD-S choosing the optimiser's steps. The lowest in this cell needn't be the real surface's form, nor one that it can reach.", "known_errors": "This kind's check against measurements passed for structures, and missed for energies and levels. In r²SCAN+rVV10, 25 bond lengths of adatoms on metals, Si and Ge were off by a mean 1.3% (0.03 Å), and the commonest site was right in all 30 layers, though for I on Ni(100) the lowest structure was a rebuilt one, and not the measured overlayer. It overbound H, O, Cl and I on metals by a mean 12% of the bond to the free atom (0.41 eV in 14 cases, against a mark of 8%), and by 28% in the four with a halogen. On those 14, rev-vdW-DF2 erred by 12% and RPBE by 5%. They take the lowest calculated coverage, which can be below the measured one. In r²SCAN+rVV10, eight changes of a work function, ionisation energy or electron affinity were off by a mean 38% (0.51 eV, against a mark of 25%), and 11 of 12 measured signs were right. The largest error was 87% (2.6 eV), for O on diamond, where the search found a rebuilt layer that the real surface needn't have. No binding energy was checked on a semiconductor. Against nine measured enthalpies of reactions among main-group gases, the bare electronic energies were off by a mean 2% (0.16 eV) in r²SCAN+rVV10, 8% in RPBE, 5% in rev-vdW-DF2 and 2% in HSE06. Against four of tungsten's fluorides, which also lack spin–orbit coupling, r²SCAN+rVV10 overbound by a mean 7% (0.9 eV). Removal energies haven't been checked against measurements, and aren't etch rates. They can jump by several eV between coverages, with how well the hole heals. Of about 1,600 whose remaining atoms another calculation also reached, a fifth were over 10% lower with the rest in its lowest known form. RPBE's removal energies can be far below the others'. In one test each on Si, TiN and HfO₂, relaxing the slabs in RPBE at its own volume raised them by 1, 5 and 19% (up to 0.65 eV), which closed under a fifth of that difference. A second search, twice as hard and from another seed, ended over 0.05 eV a cell above or below the first in 3 of 78 plain overlayers, and in 33 of 76 rebuilt layers. Those 33 differed by a median 3% of the mean reaction energy (0.04 eV), and four by over 10%. On the same structures and one k-point, VASP differed from our DFT code by a mean 0.7% in both 173 reaction energies (0.01 eV) and 100 removal energies (0.03 eV). Lower structures can still have been missed. A rebuilt layer's shift of levels depends on the structure that its search ended in, which all the methods share. In 76 such layers a second search moved it by a mean 22% (0.24 eV) in r²SCAN+rVV10, and by up to 2 eV, with a change of sign. It moved 78 plain overlayers' shifts by a mean 4%, and seven of those by 0.05 to 0.5 eV.", "lowest_structure_in_r²SCAN+rVV10": "Back bonds broken in the cell: 9. Added atoms that lie beneath a neighbour: 0. Atoms other than H, N, O, S and halogens that lie over 1.2 Å from the starting places that they best match: 3 Si (up to 3.4 Å). Still whole: 0 of the 6 HBr. New bonds among the surface's own atoms: 3 Si–Si.", "reaction_energies_eV (negative is downhill)": [{"reaction": "HBr(g) → HBr(surface, split or whole)", "mean_from_the_starting_surface": {"r²SCAN+rVV10": -2.81, "RPBE": -2.16, "rev-vdW-DF2": -2.59, "HSE06": -2.64}, "methods_on_its_sign": "they agree", "mean_from_3_to_6_in_the_cell": {"r²SCAN+rVV10": -2.65, "RPBE": -1.81, "rev-vdW-DF2": -2.49, "HSE06": -2.32}}], "taking_off_an_atom": {"about": "The energy to take one atom of the surface into the gas, alone or with ligands from within 5 Å. PET-MAD-S ranked up to 12 unlike atoms that have enough within that reach, mostly with only their own and the nearest others, and DFT relaxed what the easiest of those left behind. That had no further search, so each value is an upper bound on its reaction's energy in this cell. A lone atom was taken from a modified site. Bonds and moves are net changes, since a like atom can drop into the hole. Only these products were tried.", "from_this_surface": [{"leaves_as": "SiHBr(g)", "its_unpaired_electrons_in_r²SCAN+rVV10": 0, "energy_eV": {"r²SCAN+rVV10": 4.57, "RPBE": 3.39, "rev-vdW-DF2": 4.1, "HSE06": 4.12}, "methods_on_the_sign": "they agree", "bonds_cut": {"Si–Si": 2}, "its_ligands": "It had 2 of its 2 ligands already.", "atoms_tried": 12, "largest_move_of_the_rest_Å": 1.48}, {"leaves_as": "SiBr₂(g)", "its_unpaired_electrons_in_r²SCAN+rVV10": 0, "energy_eV": {"r²SCAN+rVV10": 4.14, "RPBE": 2.96, "rev-vdW-DF2": 3.92, "HSE06": 3.66}, "methods_on_the_sign": "they agree", "bonds_cut": {"Si–Si": 2, "Si–H": 1, "Si–Br": 1}, "net_bonds_gained_by_the_rest": {"Si–H": 1}, "its_ligands": "It had 1 of its 2 ligands, and took 1 from other atoms.", "atoms_tried": 12, "largest_move_of_the_rest_Å": 2.15}, {"leaves_as": "SiBr₄(g)", "its_unpaired_electrons_in_r²SCAN+rVV10": 0, "energy_eV": {"r²SCAN+rVV10": 4.7, "RPBE": 3.17, "rev-vdW-DF2": 4.43, "HSE06": 4.16}, "methods_on_the_sign": "they agree", "bonds_cut": {"Si–Si": 3, "Si–H": 1, "Si–Br": 4}, "net_bonds_gained_by_the_rest": {"Si–Si": 3, "Si–H": 1}, "its_ligands": "It had none of its 4 ligands, and took 4 from other atoms.", "atoms_tried": 5, "largest_move_of_the_rest_Å": 2.28}], "from_the_starting_surface": [{"leaves_as": "Si(g)", "its_unpaired_electrons_in_r²SCAN+rVV10": 2, "energy_eV": {"r²SCAN+rVV10": 5.23, "RPBE": 4.85, "rev-vdW-DF2": 5.2, "HSE06": 5.11}, "methods_on_the_sign": "they agree", "bonds_cut": {"Si–Si": 4}, "atoms_tried": 5, "largest_move_of_the_rest_Å": 0.53}]}, "the_modified_layer": {"about": "All in r²SCAN+rVV10, as means over each group. For the surface's own atoms, two numbers are the values before and after the modification. Bonds are judged by distance. A back bond joins two of the starting surface's atoms, other than H and terminal groups, and counts as broken once it's 25% longer or another atom has gone into it. ICOHP (more negative for a stronger covalent bond, and not a bond energy) and the bond order ICOBI come from our DFT code's own, still provisional projection, and compare only between bonds of the same elements. Bader's charges are left out where their basins are in doubt. Löwdin's depend on the projection, and show only trends.", "added_atoms": [{"atoms": "6 Br, bonded to 1 Si", "height_over_those_Å": 1.96, "Bader_charge_e": -0.69, "Löwdin_charge_e": -0.18, "Br–Si": {"length_Å": 2.249, "ICOHP_eV": -6.09, "ICOBI": 0.9}}, {"atoms": "6 H, bonded to 1 Si", "height_over_those_Å": 1.34, "Bader_charge_e": -0.65, "Löwdin_charge_e": -0.03, "H–Si": {"length_Å": 1.488, "ICOHP_eV": -6.07, "ICOBI": 0.94}}], "lowest_and_highest_added_atom_over_the_starting_top_Å": [0.31, 2.42], "mean_distance_to_the_nearest_like_added_atom_Å": {"H": 3.72, "Br": 4.21}, "the_surface's_atoms": [{"atoms": "5 Si, bonded to 1 Br of the added atoms", "rise_Å": 0.05, "Bader_charge_e": [0.02, 0.52], "change_of_Löwdin_charge_e": 0.27, "back_bonds_an_atom": {"before": 3.8, "kept": 2.6, "broken": 1.2, "new": {"Si": 0.4}}, "kept_back_bonds": {"to": "Si", "length_Å": [2.394, 2.357], "ICOHP_eV": [-5.07, -5.46], "ICOBI": [0.893, 0.903]}}, {"atoms": "1 Si, bonded to 1 Br and 1 H of the added atoms", "rise_Å": 1.13, "Bader_charge_e": [0.13, 1.3], "change_of_Löwdin_charge_e": 0.27, "back_bonds_an_atom": {"before": 4.0, "kept": 1.0, "broken": 3.0, "new": {"Si": 1.0}}, "kept_back_bonds": {"to": "Si", "length_Å": [2.47, 2.387], "ICOHP_eV": [-4.28, -5.29], "ICOBI": [0.852, 0.908]}}, {"atoms": "5 Si, bonded to 1 H of the added atoms", "rise_Å": 0.17, "Bader_charge_e": [0.02, 0.77], "change_of_Löwdin_charge_e": 0.12, "back_bonds_an_atom": {"before": 3.8, "kept": 2.6, "broken": 1.2, "new": {"Si": 0.4}}, "kept_back_bonds": {"to": "Si", "length_Å": [2.394, 2.352], "ICOHP_eV": [-5.07, -5.51], "ICOBI": [0.893, 0.934]}}], "broken_back_bonds_in_the_cell": 9}, "levels_eV": {"about": "The edges are the highest filled and lowest empty levels on the mesh, from the vacuum over the top face. The whole slab's are often states of its untreated back, so the upper half's take only levels with a third or more of their weight above about the starting slab's middle, and can jump by 1 eV or more as a level crosses that share. They are a thin slab's, which may be surface states, and aren't the bulk's ionisation energy or electron affinity.", "edges": {"r²SCAN+rVV10": {"before": {"whole_slab": [-5.07, -4.35], "upper_half": [-5.07, -4.35]}, "after": {"whole_slab": [-5.46, -4.22], "upper_half": [-5.46, -4.22]}}, "HSE06": {"before": {"whole_slab": [-5.21, -4.15], "upper_half": [-5.21, -4.15]}, "after": {"whole_slab": [-5.74, -4.08], "upper_half": [-5.74, -4.08]}}}, "rise_of_the_vacuum_level_over_the_held_atoms'_potential": {"r²SCAN+rVV10": 0.3, "RPBE": 0.31, "rev-vdW-DF2": 0.33, "HSE06": 0.41}}, "other_structures": {"others_that_r²SCAN+rVV10_relaxed_to_within_0.01_to_0.2_eV_a_cell": 9}, "structure": {"about": "Relaxed in r²SCAN+rVV10, in Cartesian Å, and without its 60 deepest atoms.", "cell": [[13.315, 0.0, 0.0], [-6.657, 11.531, 0.0], [0.0, 0.0, 29.0]], "added": ["Br 0.03 7.45 14.15", "H -0.20 1.60 13.83", "Br -2.13 3.90 13.77", "H 2.39 3.99 13.74", "Br 5.49 5.64 12.79", "Br 2.19 11.53 12.79", "Br -4.27 7.60 12.76", "Br 2.27 0.18 12.71", "H 5.59 9.62 12.12", "H 8.75 3.83 12.06", "H 5.55 1.90 12.05", "H -1.17 9.65 12.04"], "others": ["Si -0.46 2.69 12.86", "Si 1.41 4.16 12.63", "Si 0.63 6.38 12.28", "Si -1.04 1.99 10.65", "Si 5.54 9.59 10.63", "Si 2.04 7.52 10.61", "Si 8.88 3.83 10.58", "Si 5.56 1.93 10.56", "Si -1.13 9.65 10.55", "Si 5.54 5.76 10.54", "Si 2.22 11.49 10.54", "Si -0.95 5.87 10.53", "Si -4.39 7.66 10.52", "Si 2.21 0.01 10.46", "Si 2.19 3.84 10.44", "Si 4.34 7.68 9.92", "Si -2.17 3.91 9.89", "Si 11.14 0.03 9.88", "Si 1.09 9.54 9.82", "Si 7.75 9.58 9.81", "Si 4.44 3.84 9.78", "Si 7.77 5.75 9.78", "Si 7.78 1.91 9.78", "Si -2.17 7.71 9.75", "Si 4.45 0.03 9.74", "Si 1.09 1.92 9.68", "Si 1.12 5.70 9.46"]}, "run_times": ["r²SCAN+rVV10 relaxation of the starting surface in our DFT code, with other functionals' single points (87 atoms): 509 s on 16 vCPUs (AMD EPYC).", "r²SCAN+rVV10 relaxations of a gas in our DFT code, with other functionals' single points, 5 runs (1 to 5 atoms): 101 to 470 s each on 8 vCPUs (AMD EPYC, Intel Xeon).", "r²SCAN+rVV10 relaxations with the treatment undone, in our DFT code (87 atoms): 156 s on 16 vCPUs (Intel Xeon 6975P-C).", "r²SCAN+rVV10 relaxations of the surfaces that products leave behind, in our DFT code, with other functionals' single points, 2 runs (86 to 96 atoms): 1,273 to 5,370 s each on 16 vCPUs (AMD EPYC).", "HSE06 single points in our DFT code, from r²SCAN+rVV10's states, 2 runs (87 to 99 atoms): 68 to 130 s each on one H100.", "basin hopping on the learned potentials PET-MAD-XS and PET-MAD-S (1.6), 3 runs (99 atoms): 1,946 to 2,473 s each on 16 vCPUs (AMD EPYC, Intel Xeon).", "random changes to structures, with no calculation, 2 runs: 5 s each on 4 vCPUs (Intel Xeon).", "relaxations with a learned potential, and not DFT, 5 runs (99 atoms): 1 to 21 s each on one shared H100.", "r²SCAN+rVV10 relaxations of a coverage's candidates in our DFT code, with other functionals' single points (99 atoms): 3,372 s on 16 vCPUs (Intel Xeon 6975P-C).", "a look for atoms to remove, on the learned potential PET-MAD-S (1.6): 73 s on 16 vCPUs (AMD EPYC 9755)."]}